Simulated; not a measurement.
{"formula": "NiPd4CuGa2", "space_group": "P4/mmm", "property": "magnetic ground state among collinear orders", "method": {"name": "r²SCAN", "program": "dft", "known_error": "On metals of V to Ni other than oxides and halides in our tests, it told rightly whether a magnet has a net moment or is an antiferromagnet in 82 of 96, made strong magnets' net moments 14% too large on average, and gave moments to 13 of 22 that have no magnetic order. Its competing phases and elements may have used any of our builds. Put on one zero, their energies agreed within 0.13 meV per atom in nine of ten, but about one magnetic run in fifty ended in another state."}, "notes": ["The moments are spins alone, and a site's is that within a sphere whose radius is about 0.4 of its atom's shortest bond.", "Plain r²SCAN's moments in the antiferromagnetic metals that we tested were about right where the measured ones are large, but 1 to 2 μB too high where those are about 2 μB or less. Plain r²SCAN also gives moments, small or large, to many metals that have no magnetic order."], "caution": "Some of these results are doubtful; see the notes after them.", "values": {"magnetic_order": "antiferromagnetic", "kind_of_order_is_decided_in_this_method": true, "net_moment_μB_per_formula_unit": 0.0, "site_moments_μB": {"Ni": [0.49, -0.49]}, "list_of_orders": [{"order": "parallel spins (0.3 μB on Ni)", "energy_meV_per_magnetic_atom": 0}, {"order": "spins opposed in half of the Ni–Ni pairs at 4.35 Å and all at 5.73 Å (0.3 μB on Ni)", "energy_meV_per_magnetic_atom": 0.5}, {"order": "the ground state's order (spins opposed in none of the Ni–Ni pairs at 4.35 Å and all at 5.73 Å)", "energy_meV_per_magnetic_atom": 0.9}, {"order": "spins opposed in all of the Ni–Ni pairs at 4.35 Å and all at 5.73 Å (0.3 μB on Ni)", "energy_meV_per_magnetic_atom": 12.5}]}, "structure": {"cell": {"a": 4.359, "c": 5.719}, "sites": [["Ni", "1a", 0, 0, 0], ["Pd", "4i", 0, 0.5, 0.248], ["Cu", "1d", 0.5, 0.5, 0.5], ["Ga", "1b", 0, 0, 0.5], ["Ga", "1c", 0.5, 0.5, 0]], "relaxed_in": "r²SCAN", "starting_structure": "a calculated one from the Open Quantum Materials Database"}, "ground_state": {"method": "r²SCAN", "program": "dft", "energy_above_hull_meV_per_atom": 53}, "notes_on_the_results": {"notes": ["By their coarse meshes of k-points, the list's energies can be several meV off.", "In a separate calculation of its elastic constants at 0 K, a strain lowered the structure's energy, so it came out mechanically unstable. These values are for it undistorted.", "Spins are parallel out to 4.36 Å, and opposed in all of the Ni–Ni pairs at 5.72 Å and in none at 6.17 Å. The spins form alternating (001) layers, 5.7 Å apart. DFT often gives a metal weak moments that the real one lacks, so this one's may not be real.", "This is the lowest state found from eight collinear starts. The list's distances and energies, per Ni, are from rougher runs with fewer k-points, on the structure relaxed from parallel spins. With the two compared states relaxed and with the full k-points, this state lies 6.0 meV per Ni below parallel spins. The list leaves out the state without moments, which lies at +14.1."]}}